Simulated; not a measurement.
{"material": "TaN on AlP(001)", "family": "semiconductors under one contact", "design": {"semiconductor": "AlP", "face": "(001)", "contact": "TaN"}, "name": "TaN on AlP(001)", "semiconductor": "AlP", "semiconductor_face": "(001)", "contact": "TaN", "contact_structure": "rock salt", "contact_space_group": "Fm-3m", "spin": "none, so any magnetic order is left out", "terminating_element": null, "segregated_element": null, "method": "Periodic cells of alternating semiconductor and contact, each with two interfaces and its own orientation of the contact, which takes the strain. The learned potential PET-MAD chose each cell's endings and arrangement. Our DFT code then relaxed all but the semiconductor's middle in r²SCAN (PAW, 480 eV). A barrier joins r²SCAN's Fermi level to the bulk's HSE06 band edges through the electrostatic potential in that middle, with spin–orbit coupling in the valence edge. It and the interface energy are means of the cell's two interfaces. The interface energy is against the bulk semiconductor and a bulk supercell of the strained contact that is free to distort, at the chemical potentials given, which are in the middle of any range that is left free, and against the pure element for any added atoms. That supercell has the area in which the cell was searched, and is at least 8 Å thick. The interface energy with no reservoir has each cell at the potentials that favour it least, of those that the two crystals allow. A relaxation has settled once its forces are under 0.12 eV/Å and the next step promises under 0.03 eV, or once they are under 0.35 eV/Å and two steps have gained under 0.03 eV.", "check_against_measurements": {"summary": "The calculated electron barriers were compared with 84 published values, for cleanly laid metals and a few silicides on 16 semiconductors, and their difference between two semiconductors under one contact was 0.42 eV off (root mean square), or 0.38 eV without two partly finished cases. Diamond, SiC, GaN and ZnO were then set aside, as their barriers had been 0.6 to 1.2 eV off in separate checks of changing the contact, and on the other eleven it was 0.30 eV off, against 0.58 eV for predicting none, with barriers that were 0.16 eV too low on average, and nearly 0.4 eV on ZnS, ZnTe and CdTe. The difference between two contacts on one III–V crystal was worse than predicting none, and so was that between two nitrides or other such compounds on Si or Ge. On Ge, counting a later comparison, six of the seven contacts that were calculated under 0.35 eV measure 0.49 to 0.60. The ordered alloys, InAs, GaSb, AlSb, AlP, BP, BAs, BeTe, CdSe, the polar faces of CdS, compound contacts on any of these but Si and Ge, hole barriers, interface energies and the effect of changing the face are unchecked.", "properties": {"electron barrier": {"bar": "missed, with an error in a change of 0.42 eV, against a bar of 0.40 and 1.50 for predicting no change, once two partly finished cases are counted", "least_change_taken_as_resolved": "0.45 eV"}}, "failed": {"a barrier's change between two contacts on one III–V crystal": "an error in a change of 0.22 eV, against a bar of 0.40 and 0.17 for predicting no change", "a barrier's change between two nitrides or other such compounds on Si or Ge": "an error in a change of 0.36 eV, against a bar of 0.40 and 0.26 for predicting no change"}}, "notes": ["with one cell, the barrier is that of the arrangement found, and another search could give a different one", "every interface is clean and at 0 K; the search lets the outer 3 to 4 Å of each crystal mix, which for a reactive metal can take up most or all of the contact, as that may be only 11 Å thick", "the search is short and can miss the lowest arrangement, and the barriers have no image lowering or band bending", "the k-mesh is shifted to leave out the zone's centre, so states at a band's very edge aren't sampled; a negative barrier means that the Fermi level lies in the band, and its size is rough", "VASP supplied the band edges' small steps from the k-mesh to the true extrema, and the spin–orbit shift"], "electron_barrier_eV": 1.06, "hole_barrier_eV": 1.2, "hse06_band_gap_eV": 2.26, "interface_energy_J_per_m2": 0.17, "interface_energy_with_no_reservoir_J_per_m2": null, "values_are": "means over the cells", "cells_without_a_result": 0, "barrier_standard_error_eV": 0.14, "barrier_standard_error_is": "from the 0.14 eV by which such a contact's cells usually scatter", "chemical_potentials_against_the_elements_eV": {"Al": -0.75, "P": -0.75, "Ta": -0.96, "N": -0.96}, "cells": [{"contact_face": "(111)", "contact_strains_percent": [1.6, -2.2], "area_angstrom2": 74.9, "formula": "Al43N54P40Ta46", "electron_barrier_eV": 1.06, "hole_barrier_eV": 1.2, "interface_energy_J_per_m2": 0.17, "rough_electron_barriers_at_the_semiconductors_upper_and_lower_faces_from_the_field_in_its_middle_eV": null, "k_mesh": [6, 2, 1], "largest_force_eV_per_angstrom": 0.112, "relaxation_settled": true, "thickest_mixed_layer_angstrom": 0.0, "contact_atoms": 100, "contact_atoms_over_3.6_angstrom_from_the_semiconductors": 65, "structure_from_the_learned_potential": {"lattice_angstrom": [[3.869, 3.869, 0.0], [-11.608, 7.738, 0.0], [4.869, -4.149, 37.313]], "species": ["N", "N", "N", "N", "N", "N", "N", "N", "N", "Ta", "Ta", "Ta", "Ta", "Ta", "Ta", "Ta", "Ta", "N", "N", "N", "N", "N", "N", "N", "N", "N", "Ta", "Ta", "Al", "Al", "Al", "P", "P", "P", "P", "P", "Al", "Al", "Al", "Al", "Al", "P", "P", "P", "P", "P", "Al", "Al", "Al", "Al", "Al", "P", "P", "P", "P", "P", "Al", "Al", "Al", "Al", "Al", "P", "P", "P", "P", "P", "Al", "Al", "Al", "Al", "Al", "P", "P", "P", "P", "P", "Al", "Al", "Al", "Al", "Al", "P", "P", "P", "P", "P", "Al", "Al", "Al", "Al", "Al", "P", "P", "P", "P", "P", "Al", "Al", "Al", "Al", "Al", "P", "P", "P", "P", "P", "Al", "Al", "Al", "Al", "Al", "N", "N", "N", "N", "N", "N", "N", "N", "N", "Ta", "Ta", "Ta", "Ta", "Ta", "Ta", "Ta", "Ta", "Ta", "N", "N", "N", "N", "N", "N", "N", "N", "N", "Ta", "Ta", "Ta", "Ta", "Ta", "Ta", "Ta", "Ta", "Ta", "N", "N", "N", "N", "N", "N", "N", "N", "N", "Ta", "Ta", "Ta", "Ta", "Ta", "Ta", "Ta", "Ta", "Ta", "N", "N", "N", "N", "N", "N", "N", "N", "N", "Ta", "Ta", "Ta", "Ta", "Ta", "Ta", "Ta", "Ta", "Ta"], "cartesian_positions_angstrom": [[-6.247, 5.564, -15.628], [-5.343, 8.646, -15.644], [-1.827, 1.446, -15.617], [-7.469, 10.783, -15.612], [-3.253, 6.455, -15.509], [-3.976, 3.482, -15.608], [0.977, 2.023, -15.5], [-1.122, 4.298, -15.45], [-8.565, 7.719, -15.359], [-4.534, 5.293, -14.36], [0.776, 3.938, -14.377], [-6.621, 7.278, -14.386], [-8.867, 9.608, -14.205], [-5.972, 10.103, -14.198], [-0.257, 0.762, -14.153], [-2.254, 2.967, -14.098], [-1.578, 6.026, -14.202], [0.219, 5.677, -13.322], [-4.899, 6.952, -13.21], [-2.86, 4.68, -13.148], [-7.951, 6.014, -13.145], [-0.533, 2.74, -13.135], [-7.152, 8.891, -13.048], [-10.143, 8.04, -12.846], [-5.653, 3.869, -12.869], [2.237, 3.553, -12.702], [-3.649, 8.084, -12.28], [-8.324, 7.704, -12.0], [-4.022, 4.019, -11.717], [0.465, 3.613, -11.684], [3.757, 3.79, -11.495], [0.046, 5.766, -10.422], [-3.875, 6.003, -10.376], [-7.775, 5.846, -10.25], [-7.781, 9.543, -10.192], [0.045, 1.862, -10.146], [-1.922, 5.805, -9.019], [-5.761, 5.862, -8.937], [-1.985, 1.974, -8.914], [-5.816, 9.621, -8.849], [-9.662, 9.642, -8.766], [-5.778, 3.874, -7.61], [-1.946, 3.911, -7.566], [1.919, 3.903, -7.519], [-5.798, 7.718, -7.487], [-9.675, 7.686, -7.474], [-11.627, 7.741, -6.139], [-3.824, 7.736, -6.172], [-7.734, 7.73, -6.13], [-0.022, 3.874, -6.161], [-3.875, 3.876, -6.178], [0.0, 1.935, -4.788], [-7.738, 5.804, -4.788], [-7.738, 9.673, -4.788], [0.0, 5.804, -4.788], [-3.869, 5.804, -4.788], [-5.804, 9.673, -3.42], [-1.935, 5.804, -3.42], [-5.804, 5.804, -3.42], [-9.673, 9.673, -3.42], [-1.935, 1.935, -3.42], [-9.673, 7.738, -2.052], [-5.804, 3.869, -2.052], [-5.804, 7.738, -2.052], [1.935, 3.869, -2.052], [-1.935, 3.869, -2.052], [-3.869, 7.738, -0.684], [0.0, 3.869, -0.684], [-3.869, 3.869, -0.684], [-7.738, 7.738, -0.684], [0.0, 0.0, -0.684], [-7.738, 5.804, 0.684], [0.0, 5.804, 0.684], [-3.869, 5.804, 0.684], [-7.738, 9.673, 0.684], [0.0, 1.935, 0.684], [-1.935, 5.804, 2.052], [-9.673, 9.673, 2.052], [-1.935, 1.935, 2.052], [-5.804, 5.804, 2.052], [-5.804, 9.673, 2.052], [-5.804, 3.869, 3.42], [1.935, 3.869, 3.42], [-1.935, 3.869, 3.42], [-5.804, 7.738, 3.42], [-9.673, 7.738, 3.42], [0.0, 3.869, 4.788], [-7.738, 7.738, 4.788], [0.0, 0.0, 4.788], [-3.869, 3.869, 4.788], [-3.869, 7.738, 4.788], [0.055, 5.796, 6.145], [-7.741, 9.673, 6.206], [0.007, 1.94, 6.159], [-3.912, 5.805, 6.141], [-7.755, 5.804, 6.14], [-1.927, 5.757, 7.408], [-5.859, 5.846, 7.525], [-1.886, 1.916, 7.574], [-5.769, 9.644, 7.565], [1.897, 1.991, 7.585], [-1.936, 7.683, 8.737], [-9.631, 7.737, 8.892], [-1.944, 3.914, 8.879], [1.844, 3.923, 9.01], [-5.777, 7.712, 8.992], [-3.948, 3.904, 10.17], [-3.693, 7.241, 10.228], [-7.698, 11.383, 10.26], [-7.773, 7.969, 10.45], [-0.235, 4.415, 10.529], [-3.783, 5.506, 11.299], [-7.955, 9.702, 11.394], [-0.575, 6.238, 11.444], [0.412, 0.968, 11.735], [-3.053, 8.289, 11.715], [-8.853, 6.788, 11.779], [-1.523, 3.319, 11.795], [-6.091, 7.559, 11.875], [1.205, 4.133, 11.902], [-2.848, 2.144, 12.764], [-7.192, 6.131, 12.691], [-6.38, 9.346, 12.853], [-4.977, 4.186, 12.78], [0.166, 2.677, 12.812], [-2.229, 5.019, 12.844], [-9.32, 8.52, 12.864], [3.012, 3.535, 12.93], [-4.296, 6.976, 12.921], [-2.389, 6.811, 14.112], [-4.62, 8.837, 14.044], [-1.206, 1.481, 14.064], [-10.587, 7.269, 14.14], [-0.454, 4.509, 14.189], [-3.4, 3.628, 14.222], [-7.697, 7.88, 14.196], [-5.68, 5.76, 14.231], [1.661, 2.376, 14.333], [1.352, 4.232, 15.413], [0.353, 1.059, 15.515], [-0.872, 6.165, 15.519], [-1.675, 3.116, 15.418], [-6.956, 4.486, 15.471], [-3.794, 5.466, 15.262], [-9.034, 6.556, 15.435], [-5.919, 7.642, 15.364], [-8.051, 9.739, 15.28], [2.922, 3.486, 16.758], [-9.322, 8.419, 16.548], [-2.97, 2.007, 16.778], [0.083, 2.938, 16.714], [-5.07, 4.194, 16.532], [-2.276, 4.831, 16.708], [-7.207, 6.374, 16.637], [-4.363, 6.954, 16.761], [-6.529, 9.206, 16.799], [-0.474, 4.654, 17.906], [-1.176, 1.489, 17.864], [-2.502, 6.733, 17.894], [-3.599, 3.6, 18.064], [-4.636, 8.828, 17.841], [-5.673, 5.668, 18.01], [-10.695, 7.208, 17.903], [-7.828, 7.91, 18.072], [1.66, 2.204, 18.022], [1.279, 4.113, 19.188], [0.294, 0.973, 19.374], [-1.024, 6.094, 19.384], [-1.697, 3.233, 19.148], [-7.012, 4.427, 19.364], [-3.85, 5.483, 19.172], [-9.142, 6.495, 19.261], [-5.929, 7.546, 19.11], [-8.107, 9.78, 19.157], [-2.346, 4.79, 20.613], [-3.039, 2.008, 20.543], [-4.428, 7.01, 20.631], [-5.124, 4.082, 20.454], [-6.58, 9.124, 20.543], [-7.307, 6.324, 20.46], [2.891, 3.49, 20.639], [-9.419, 8.384, 20.424], [-0.031, 2.779, 20.572]]}, "structure_relaxed_in_r2scan": {"lattice_angstrom": [[3.869, 3.869, 0.0], [-11.608, 7.738, 0.0], [4.719, -4.216, 37.306]], "species": ["N", "N", "N", "N", "N", "N", "N", "N", "N", "Ta", "Ta", "Ta", "Ta", "Ta", "Ta", "Ta", "Ta", "N", "N", "N", "N", "N", "N", "N", "N", "N", "Ta", "Ta", "Al", "Al", "Al", "P", "P", "P", "P", "P", "Al", "Al", "Al", "Al", "Al", "P", "P", "P", "P", "P", "Al", "Al", "Al", "Al", "Al", "P", "P", "P", "P", "P", "Al", "Al", "Al", "Al", "Al", "P", "P", "P", "P", "P", "Al", "Al", "Al", "Al", "Al", "P", "P", "P", "P", "P", "Al", "Al", "Al", "Al", "Al", "P", "P", "P", "P", "P", "Al", "Al", "Al", "Al", "Al", "P", "P", "P", "P", "P", "Al", "Al", "Al", "Al", "Al", "P", "P", "P", "P", "P", "Al", "Al", "Al", "Al", "Al", "N", "N", "N", "N", "N", "N", "N", "N", "N", "Ta", "Ta", "Ta", "Ta", "Ta", "Ta", "Ta", "Ta", "Ta", "N", "N", "N", "N", "N", "N", "N", "N", "N", "Ta", "Ta", "Ta", "Ta", "Ta", "Ta", "Ta", "Ta", "Ta", "N", "N", "N", "N", "N", "N", "N", "N", "N", "Ta", "Ta", "Ta", "Ta", "Ta", "Ta", "Ta", "Ta", "Ta", "N", "N", "N", "N", "N", "N", "N", "N", "N", "Ta", "Ta", "Ta", "Ta", "Ta", "Ta", "Ta", "Ta", "Ta"], "cartesian_positions_angstrom": [[-6.207, 5.381, -15.583], [-5.365, 8.523, -15.613], [-1.787, 1.293, -15.532], [-7.462, 10.596, -15.65], [-3.222, 6.339, -15.425], [-4.081, 3.327, -15.517], [1.041, 1.882, -15.479], [-1.276, 4.086, -15.469], [-8.542, 7.637, -15.34], [-4.523, 5.178, -14.348], [0.638, 3.836, -14.485], [-6.633, 7.136, -14.43], [-8.845, 9.581, -14.128], [-5.948, 10.052, -14.178], [-0.126, 0.577, -14.137], [-2.214, 2.784, -14.015], [-1.506, 5.814, -14.17], [0.226, 5.437, -13.177], [-4.914, 6.833, -13.2], [-2.878, 4.508, -13.124], [-7.931, 5.91, -13.142], [-0.514, 2.62, -13.117], [-7.13, 8.807, -13.063], [-10.112, 7.952, -12.779], [-5.652, 3.734, -12.848], [2.289, 3.488, -12.791], [-3.642, 7.958, -12.285], [-8.273, 7.609, -11.998], [-4.05, 3.952, -11.675], [0.442, 3.778, -11.776], [3.759, 3.81, -11.457], [0.054, 5.789, -10.327], [-3.863, 5.97, -10.383], [-7.774, 5.758, -10.256], [-7.796, 9.537, -10.222], [0.035, 1.946, -10.208], [-1.931, 5.81, -8.974], [-5.76, 5.849, -8.948], [-1.942, 1.99, -8.881], [-5.836, 9.613, -8.874], [-9.684, 9.641, -8.804], [-5.788, 3.887, -7.589], [-1.939, 3.918, -7.533], [1.931, 3.893, -7.525], [-5.811, 7.713, -7.501], [-9.675, 7.683, -7.502], [-11.617, 7.737, -6.149], [-3.843, 7.738, -6.174], [-7.743, 7.729, -6.14], [-0.007, 3.877, -6.16], [-3.878, 3.874, -6.173], [0.0, 1.935, -4.788], [-7.738, 5.804, -4.788], [-7.738, 9.673, -4.788], [0.0, 5.804, -4.788], [-3.869, 5.804, -4.788], [-5.804, 9.673, -3.42], [-1.935, 5.804, -3.42], [-5.804, 5.804, -3.42], [-9.673, 9.673, -3.42], [-1.935, 1.935, -3.42], [-9.673, 7.738, -2.052], [-5.804, 3.869, -2.052], [-5.804, 7.738, -2.052], [1.935, 3.869, -2.052], [-1.935, 3.869, -2.052], [-3.869, 7.738, -0.684], [0.0, 3.869, -0.684], [-3.869, 3.869, -0.684], [-7.738, 7.738, -0.684], [0.0, 0.0, -0.684], [-7.738, 5.804, 0.684], [0.0, 5.804, 0.684], [-3.869, 5.804, 0.684], [-7.738, 9.673, 0.684], [0.0, 1.935, 0.684], [-1.935, 5.804, 2.052], [-9.673, 9.673, 2.052], [-1.935, 1.935, 2.052], [-5.804, 5.804, 2.052], [-5.804, 9.673, 2.052], [-5.804, 3.869, 3.42], [1.935, 3.869, 3.42], [-1.935, 3.869, 3.42], [-5.804, 7.738, 3.42], [-9.673, 7.738, 3.42], [0.0, 3.869, 4.788], [-7.738, 7.738, 4.788], [0.0, 0.0, 4.788], [-3.869, 3.869, 4.788], [-3.869, 7.738, 4.788], [0.052, 5.796, 6.147], [-7.749, 9.673, 6.206], [0.004, 1.938, 6.159], [-3.904, 5.802, 6.14], [-7.762, 5.806, 6.14], [-1.928, 5.765, 7.419], [-5.854, 5.848, 7.509], [-1.893, 1.915, 7.567], [-5.779, 9.643, 7.566], [1.897, 1.968, 7.582], [-1.948, 7.695, 8.746], [-9.631, 7.727, 8.924], [-1.952, 3.91, 8.882], [1.842, 3.909, 9.001], [-5.757, 7.702, 8.989], [-3.963, 3.876, 10.16], [-3.689, 7.237, 10.249], [-7.721, 11.439, 10.265], [-7.724, 7.898, 10.463], [-0.216, 4.335, 10.505], [-3.819, 5.473, 11.317], [-8.002, 9.665, 11.436], [-0.589, 6.191, 11.387], [0.384, 0.937, 11.785], [-3.104, 8.244, 11.761], [-8.852, 6.748, 11.687], [-1.564, 3.266, 11.772], [-6.185, 7.561, 11.862], [1.166, 4.073, 11.886], [-2.905, 2.112, 12.708], [-7.155, 6.076, 12.789], [-6.24, 9.459, 12.656], [-5.006, 4.146, 12.777], [0.131, 2.655, 12.888], [-2.289, 4.928, 12.831], [-9.367, 8.531, 12.834], [2.93, 3.445, 12.943], [-4.422, 6.923, 12.927], [-2.464, 6.681, 14.043], [-4.734, 8.779, 14.005], [-1.332, 1.452, 14.127], [-10.62, 7.108, 14.045], [-0.449, 4.478, 14.112], [-3.487, 3.472, 14.217], [-7.846, 7.756, 14.245], [-5.727, 5.65, 14.292], [1.587, 2.18, 14.35], [1.326, 4.036, 15.398], [0.245, 0.781, 15.489], [-1.003, 5.979, 15.556], [-1.709, 3.269, 15.436], [-7.071, 4.307, 15.417], [-3.876, 5.321, 15.271], [-9.147, 6.424, 15.483], [-5.992, 7.568, 15.393], [-8.172, 9.632, 15.326], [2.784, 3.35, 16.862], [-9.438, 8.292, 16.618], [-3.021, 1.845, 16.703], [-0.006, 2.634, 16.593], [-5.207, 4.047, 16.524], [-2.46, 4.77, 16.811], [-7.31, 6.206, 16.592], [-4.46, 6.823, 16.781], [-6.683, 8.996, 16.833], [-0.585, 4.348, 17.81], [-1.268, 1.373, 17.973], [-2.618, 6.614, 17.954], [-3.77, 3.415, 18.033], [-4.762, 8.698, 17.876], [-5.816, 5.504, 17.998], [-10.789, 6.987, 17.891], [-7.94, 7.685, 18.131], [1.463, 2.039, 18.067], [1.144, 3.941, 19.19], [0.134, 0.675, 19.382], [-1.094, 5.855, 19.341], [-1.87, 3.034, 19.163], [-7.118, 4.25, 19.385], [-3.987, 5.294, 19.167], [-9.3, 6.316, 19.353], [-6.039, 7.382, 19.154], [-8.266, 9.525, 19.179], [-2.488, 4.513, 20.544], [-3.187, 1.737, 20.618], [-4.575, 6.822, 20.635], [-5.22, 3.86, 20.441], [-6.739, 8.909, 20.623], [-7.428, 6.098, 20.478], [2.661, 3.235, 20.611], [-9.671, 8.19, 20.443], [-0.17, 2.55, 20.56]]}}], "notes_on_the_results": {"why_null": "Values of rough_electron_barriers_at_the_semiconductors_upper_and_lower_faces_from_the_field_in_its_middle_eV and interface_energy_with_no_reservoir_J_per_m2 that aren't known to be sound are left out.", "notes": ["at this strain the contact's ideal crystal is unstable, and distorts in the cell as it does in the bulk; the interface energy is rough, since a thin film needn't distort just as that bulk does, and each 0.03 eV an atom between them is worth about 0.3 J/m², or 32% of a typical 1 J/m²", "the search could add or remove atoms at the chemical potentials given, as if from a reservoir, and the interface energy includes what that gained"]}, "run_times": ["structure search with the learned potential PET-MAD, 4 runs (111 to 222 atoms): 670 to 1,361 s each on 16 vCPUs (AMD EPYC).", "r²SCAN relaxation in our DFT code (183 atoms): 1,155 s on 16 vCPUs (AMD EPYC).", "r²SCAN single point in our DFT code (183 atoms): 466 s on 16 vCPUs (AMD EPYC).", "relaxation of the strained bulk contact with the learned potential PET-MAD (2 atoms): 11 s on 4 vCPUs (AMD EPYC).", "relaxations of a shaken bulk supercell with the learned potential PET-MAD (72 atoms): 75 s on 16 vCPUs (AMD EPYC).", "r²SCAN relaxation of a bulk supercell of the contact in our DFT code (72 atoms): 2,039 s on 16 vCPUs (Intel Xeon).", "r²SCAN single point of a bulk supercell of the contact in our DFT code, 2 runs (72 atoms): 166 to 201 s each on 16 vCPUs (AMD EPYC, Intel Xeon).", "r²SCAN single points of the bulk references in our DFT code (2 atoms): 4 s on 16 vCPUs (AMD EPYC)."]}